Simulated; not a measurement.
{"formula": "Gd2Co3Zn14", "space_group": "R-3m", "property": "magnetic ground state among collinear orders", "method": {"name": "r²SCAN", "program": "dft", "known_error": "On metals of V to Ni other than oxides and halides in our tests, it told rightly whether a magnet has a net moment or is an antiferromagnet in 82 of 96, made strong magnets' net moments 14% too large on average, and gave moments to 13 of 22 that have no magnetic order. Its competing phases and elements may have used any of our builds. Put on one zero, their energies agreed within 0.13 meV per atom in nine of ten, but about one magnetic run in fifty ended in another state."}, "notes": ["The moments are spins alone, and a site's is that within a sphere whose radius is about 0.4 of its atom's shortest bond.", "r²SCAN puts the magnetic metals Cr, Fe and Co too low in energy beside many of their compounds, so one that has been made can seem unstable, most of all where that element is among its competing phases.", "Plain r²SCAN's moments in the antiferromagnetic metals that we tested were about right where the measured ones are large, but 1 to 2 μB too high where those are about 2 μB or less. Plain r²SCAN also gives moments, small or large, to many metals that have no magnetic order."], "caution": "Some of these results are doubtful; see the notes after them.", "structure": {"cell": {"a": 8.746, "c": 12.883}, "sites": [["Gd", "6c", 0, 0, 0.3343], ["Co", "9d", 0.5, 0, 0.5], ["Zn", "6c", 0, 0, 0.1032], ["Zn", "18f", 0.2912, 0, 0], ["Zn", "18h", 0.1646, 0.8354, 0.1817]], "relaxed_in": "r²SCAN", "starting_structure": "a calculated one from the Open Quantum Materials Database"}, "values": {"magnetic_order": "antiferromagnetic", "kind_of_order_is_decided_in_this_method": true, "net_moment_μB_per_formula_unit": 0.0, "site_moments_μB": {"Gd": [7.15, -7.15], "Co": [1.48, -1.48]}, "list_of_orders": [{"order": "the ground state's order (spins opposed in 2/3 of the Co–Co pairs at 4.38 Å, 1/3 at 4.98 Å, all at 6.63 Å, none of the Gd–Gd pairs at 4.22 Å and 2/3 of the Co–Gd pairs at 3.34 Å)", "energy_meV_per_magnetic_atom": -1.1}, {"order": "parallel spins", "energy_meV_per_magnetic_atom": 0}, {"order": "spins opposed in 2/3 of the Co–Co pairs at 4.38 Å, 1/3 at 4.98 Å, all at 6.63 Å, none of the Gd–Gd pairs at 4.22 Å and 1/3 of the Co–Gd pairs at 3.34 Å", "energy_meV_per_magnetic_atom": 7.3}, {"order": "Co opposed to Gd (spins opposed in none of the Co–Co pairs at 4.38 Å, none at 4.98 Å, none at 6.63 Å, none of the Gd–Gd pairs at 4.22 Å and all of the Co–Gd pairs at 3.34 Å)", "energy_meV_per_magnetic_atom": 37}]}, "ground_state": {"method": "r²SCAN", "program": "dft", "energy_above_hull_meV_per_atom": 15}, "notes_on_the_results": {"notes": ["By their coarse meshes of k-points, the list's energies can be several meV off.", "Co spins are opposed in 2/3 of the Co–Co pairs at 4.37 Å and in 1/3 at 4.98 Å. Gd spins are parallel out to 4.27 Å, and opposed in all of the Gd–Gd pairs at 5.05 Å and in all at 6.63 Å.", "This is the lowest state found from 11 collinear starts. The list's distances and energies, per Gd or Co atom, are from rougher runs with fewer k-points, on the structure relaxed from parallel spins. With the two compared states relaxed and with the full k-points, this state lies 5.4 meV per Gd or Co atom below parallel spins. The list leaves out further states, from +13.3 up.", "By our own fit to the orders' energies, the couplings compete. So a non-collinear order, which this search leaves out, may be lower.", "In its magnetic order, a distortion strains the crystal by up to 0.4% and shifts atoms by up to 0.01 Å, which is averaged out in the structure that is given."]}}